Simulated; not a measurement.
{"formula": "BaCa2F6", "space_group": "C2/m", "property": "electric field gradients and quadrupole couplings", "method": {"name": "r²SCAN", "program": "dft", "known_error": "In our tests on 74 crystals, 83 quadrupole couplings of various elements lay typically 10% from the measured ones, and within 25% four times in five, though small ones can be far off."}, "notes": ["The gradients are for atoms at rest. Vzz is the tensor's principal value of largest size. A coupling is the size of eQVzz/h, for the isotope's tabulated quadrupole moment Q (Stone, IAEA, INDC(NDS)-0833, 2021). A site's number counts its element's sites in the structure's order.", "The remaining notes are on the crystal's structure and ground state.", "The gap of a halide in r²SCAN is typically 25 to 35% too narrow, by our tests."], "caution": "Some of these results are doubtful; see the notes after them.", "structure": {"cell": {"a": 11.56, "b": 4.328, "c": 7.961, "beta": 119.57}, "sites": [["Ba", "2a", 0, 0, 0], ["Ca", "4i", 0.1757, 0, 0.6037], ["F", "4i", 0.0165, 0, 0.6836], ["F", "4i", 0.2668, 0, 0.3993], ["F", "4i", 0.3519, 0, 0.8931]], "relaxed_in": "r²SCAN", "starting_structure": "a calculated one from the Alexandria database"}, "values": {"sites": {"Ba": {"Vzz_1e21_V_per_m2": -10.9, "asymmetry": 0.94, "Vzz_axis": "along b", "isotope": "137Ba", "quadrupole_coupling_size_MHz": 61.9, "highest_NQR_line_MHz": 35.2}, "Ca": {"Vzz_1e21_V_per_m2": -2.08, "asymmetry": 0.51, "isotope": "43Ca", "quadrupole_coupling_size_MHz": 2.05, "highest_NQR_line_MHz": 0.427}, "F1": {"Vzz_1e21_V_per_m2": 0.53, "asymmetry": 0.1}, "F2": {"Vzz_1e21_V_per_m2": -0.71, "asymmetry": 0.47}, "F3": {"Vzz_1e21_V_per_m2": 0.142, "asymmetry": 0.63}}}, "ground_state": {"method": "r²SCAN", "program": "dft", "energy_above_hull_meV_per_atom": 98, "magnetic_order": "none"}, "notes_on_the_results": {"notes": ["Where the asymmetry is near 1, Vzz's sign and axis say little."]}, "run_times": {"this_property": ["r²SCAN single point with electric field gradients (9 atoms, 240 k-points): 12 s on 4 vCPUs (AMD EPYC)."]}}